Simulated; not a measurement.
{"formula": "MnPd2", "space_group": "Pnma", "property": "surface energy and work function", "of": {"face": "(0 0 1)", "termination": "Pd, with Mn at 0.14 Å beneath it as cut"}, "method": {"name": "r²SCAN on a slab", "program": "dft", "known_error": "In our r²SCAN tests on four faces of Fe and Ni, work functions were 0.25 to 1.0 eV too low, and Fe's mean surface energy matched measurement; other magnets' are untested."}, "notes": ["The slab was started in the crystal's magnetic order, and no other was tried at the face.", "The surface stress is rough: in our test on one face of a metal, it went from 0.8 to 1.9 N/m with the mesh and the thickness.", "The moments are sizes, for each element's outermost atoms, however deep those lie. Each is within a sphere whose radius is about 0.4 of its atom's shortest bond, so a change in that bond at the face changes the value by that alone.", "The cut breaks 27.4 Mn–Pd (2.69 to 2.71 Å), 18.3 Pd–Pd (2.76 to 2.83 Å) and 9.1 Mn–Mn (2.98 Å) bonds per nm², for the two new faces together.", "The slab is bare and stoichiometric. A learned potential (PET-OMat) chose its cut and starting positions, from which r²SCAN relaxed it. A reconstruction may have been missed, and no other thickness was tried.", "The remaining notes are on the crystal's structure and ground state.", "r²SCAN can give a metal moments that are too large, or that the real one lacks, and can choose the wrong order.", "r²SCAN's large moments on Mn made several metals' volumes over 5% too large in our tests."], "structure": {"cell": {"a": 5.465, "b": 4.004, "c": 8.144}, "sites": [["Mn", "4c", 0.1465, 0.25, 0.0932], ["Pd", "4c", 0.0956, 0.25, 0.7617], ["Pd", "4c", 0.1428, 0.25, 0.4237]], "relaxed_in": "r²SCAN", "starting_structure": "a calculated one from the Materials Project", "slab": {"atoms": 24, "thickness_A": 16.3, "surface_cell": {"a": 4.0, "b": 5.46, "gamma": 90.0}}}, "values": {"surface_energy_J_per_m2": 1.75, "work_function_eV": 4.21, "tensile_surface_stress_averaged_over_directions_N_per_m": 1.0, "outer_atoms_move_out_from_slab_middle_A": {"Pd": -0.1}, "moment_within_spheres_of_topmost_atoms_μB": {"Mn": 4.26}, "their_moment_within_spheres_in_the_crystal_μB": {"Mn": 4.16}}, "ground_state": {"method": "r²SCAN", "program": "dft", "energy_above_hull_meV_per_atom": 0, "magnetic_order": "antiferromagnetic"}, "run_times": {"this_property": ["The learned potential PET-OMat, first guess at the structure, which DFT may not use (12 atoms): 8 s on 4 vCPUs (Intel Xeon).", "The learned potential PET-OMat, screening and relaxations of candidate slabs, 4 runs (at most 96 atoms): from 39 s (1 face) to 1.9 min (15 faces) on 16 vCPUs, summing to 4.7 min.", "r²SCAN relaxation in a fixed cell, 4 runs (spin-polarised, cell with vacuum): from 80 s (24 atoms, 63 k-points, 4 steps) to 4.2 min (60 atoms, 21 k-points, 4 steps) on 16 vCPUs (AMD EPYC), summing to 8.4 min.", "r²SCAN single point, 5 runs (spin-polarised): from 70 s (12 atoms, 1,176 k-points) to 4.6 min (60 atoms, 40 k-points, cell with vacuum) on 16 vCPUs (AMD EPYC), summing to 12 min.", "r²SCAN single point (12 atoms, 1,160 k-points, spin-polarised): 4.6 min on 4 vCPUs (AMD EPYC 9R45).", "r²SCAN single point (12 atoms, 1,120 k-points, spin-polarised): 5 s on one H100 GPU.", "Together these used 7.0 vCPU-hours and 5 s of an H100.", "These runs were for 4 cuts of its faces together."]}}